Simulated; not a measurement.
{"formula": "RbAgO", "space_group": "I4/mmm", "property": "refractive index and optical absorption", "method": {"name": "r²SCAN by independent particles, moved to HSE06's gap, without excitons, local fields, phonons or spin–orbit coupling", "program": "dft", "known_error": "In our tests on 54 crystals with direct gaps over 1.2 eV, it missed the refractive index measured below the gap by 3% on average, while Abbe numbers were about a quarter too high, and absorption near the edge was often only half the measured."}, "notes": ["The onsets share the error of HSE06's gap. In our tests on 80 compounds of Cu or Ag, HSE06 missed the measured gap by 0.35 eV on average, and was usually too narrow.", "The remaining notes are on the crystal's structure and ground state.", "r²SCAN puts Cu's and Ag's filled d levels too high, so such a compound's gap is typically 0.8 to 1.5 eV too narrow, and can close."], "values": {"refractive_index_at_long_wavelengths": 1.9, "electronic_permittivity": 3.62, "refractive_index_at_589_nm": 1.98, "refractive_index_at_589_nm_by_polarisation": {"across c": 2.04, "along c": 1.86}, "birefringence_at_long_wavelengths": 0.148, "birefringence_at_589_nm": 0.184, "abbe_number": 14, "onset_of_direct_absorption_at_1_per_μm_eV": 3.17, "onset_above_band_gap_eV": 0.32, "onset_of_direct_absorption_at_10_per_μm_eV": 4.03, "direct_absorption_at_589_nm_per_μm": 0, "efficiency_of_an_ideal_solar_cell_0.5_μm_thick_by_direct_absorption_percent": 2.4}, "structure": {"cell": {"a": 10.043, "c": 5.794}, "sites": [["Rb", "8i", 0.3144, 0, 0], ["Ag", "8h", 0.3549, 0.3549, 0], ["O", "8j", 0.2111, 0.5, 0]], "relaxed_in": "r²SCAN", "starting_structure": "a measured one from the Crystallography Open Database"}, "ground_state": {"method": "r²SCAN", "program": "dft", "energy_above_hull_meV_per_atom": 0, "magnetic_order": "none"}, "notes_on_the_results": {"notes": ["Every transition is moved up by 0.99 eV, which makes the least direct gap 2.85 eV, as in HSE06. That is also its band gap.", "The transition across r²SCAN's least direct gap, at Γ, is forbidden or nearly so: its Kane energy 2|p|²/m is under 0.01 eV. The first transition at that point whose mean Kane energy is 1 eV or more lies 1.03 eV higher.", "Direct absorption that is under 1 per μm, but can still matter in a thick piece, begins at the least direct gap of 2.85 eV.", "Some polarisation reaches 1 per μm at 3.15 eV, and at 3.83 eV all of them do, a spread of 0.68 eV. By axis, it is first reached at 3.15 eV across c and 3.83 eV along c.", "Up to 10 eV, the mean ε₂, smoothed, has peaks of 6.0 at 5.1 eV, 3.1 at 6.5 eV and 1.7 at 9.3 eV.", "Sunlight (AM1.5G) offers 2.8 mA/cm² above the band gap of 2.85 eV, of which a film 500 nm thick on a mirror, with no reflection at its front, absorbs 1.0. With only the radiative loss of a perfect absorber with that gap, a film's efficiency would be 2.4%."]}, "run_times": {"this_property": ["HSE06 single point with band energies (12 atoms, 45 k-points, bands at 4 k-points): 29 s on 16 vCPUs (AMD EPYC).", "r²SCAN single point with independent-particle optics, 2 runs (12 atoms, 81 k-points): 18 s (1 k-point for the optics, 22 empty bands) and 3.4 min (54 empty bands) on 4 vCPUs (AMD EPYC).", "Together these used 23 vCPU-minutes."]}}